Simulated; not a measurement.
{"formula": "CaTi2O5", "space_group": "Pbam", "property": "point defect", "of": {"defect": "interstitial Ca"}, "method": {"name": "HSE06 supercell at one k-point, with the atoms held where r²SCAN left them after a search in PBEsol, and corrected for its size", "program": "VASP 6.6.1, with our DFT code for the band gap and the permittivities, and pydefect 0.10.1 for the correction"}, "notes": ["Charges from +2 to 0 were calculated, in a supercell of 64 atoms whose images lie 9.6 Å apart. There, at one mean-value k-point, away from Γ, VASP relaxed six defect structures with PBEsol, and then, with r²SCAN, the best at each charge that the defect held. A relaxation stops, often at its first step in the second functional, once it is predicted to gain under 4 meV more in the first or 8 meV in the second, and that gain is counted. One that runs out of steps may have up to 50 meV left. The size correction (after Kumagai and Oba) uses a static permittivity of 15 to 44 by axis.", "Only its likeliest places were calculated, so a lower one may have been missed. Only the nearest neighbours are listed, so longer bonds may be left out.", "In such a compound of Ti, HSE06's gap may be too wide as well as too narrow, and the levels' depths err with it.", "The remaining notes are on the crystal's structure and ground state.", "In a wide-gap oxide of Ti, V, Nb, Ta, Mo or W, the gap in r²SCAN is typically 0 to 15% below the measured edge of absorption, by our tests."], "caution": "Some of these results are doubtful; see the notes after them.", "values": {"host_band_gap_eV": 4.29, "stable_charges": [2, 1, 0], "further_charges_may_be_stable": true, "transition_levels": [{"charges": "+2/+1", "above_valence_band_eV": 3.77, "below_conduction_band_eV": 0.53}, {"charges": "+1/0", "above_valence_band_eV": null, "below_conduction_band_eV": null}]}, "structure": {"cell": {"a": 7.559, "b": 8.531, "c": 5.854}, "sites": [["Ca", "4g", 0.1362, 0.3353, 0], ["Ti", "4e", 0, 0, 0.2407], ["Ti", "4h", 0.1152, 0.6424, 0.5], ["O", "4f", 0, 0.5, 0.2871], ["O", "4g", 0.1566, 0.0564, 0], ["O", "4h", 0.1585, 0.0742, 0.5], ["O", "8i", 0.1046, 0.7946, 0.2606]], "relaxed_in": "r²SCAN", "starting_structure": "a guess, made by putting other elements into another crystal's structure, and relaxing or resizing it with learned potentials"}, "ground_state": {"method": "r²SCAN", "program": "our DFT code", "energy_above_hull_meV_per_atom": 0, "magnetic_order": "none"}, "notes_on_the_results": {"notes": ["VASP then ran HSE06 on two of the defect's structures and on the perfect cell, with the atoms held. Those are the states that were stable in r²SCAN or might become so, and the hybrid hasn't tested any other charge. The valence-band top is the perfect cell's highest level, moved by r²SCAN's step from its k-point to the true top, and the gap of 4.3 eV is HSE06's by our DFT code.", "As the Fermi level rises through the gap, the defect's charge goes from +2 to +1, then 0. (+2/+1) lies 3.77 eV above the valence-band top and 0.53 eV below the conduction-band bottom. (+1/0) isn't settled: at a charge of 0, a further electron may well be held like the one before it, but this method can't show by how much. It isn't known whether the defect can turn negative.", "Counting from the valence-band top, the study from r²SCAN's energies, in the same gap, has (+2/+1) at 3.59 eV; (+1/0) not settled. That study's energy at a charge of +1 isn't plain r²SCAN's, whose self-interaction tends to spread a carrier. The trapped electron's energy is taken from its orbital, as calculated in the same structure without that carrier.", "At a charge of +2, it has 8 O at 2.23 to 2.61 Å and 2 Ti at 2.49 to 2.63 Å. At a charge of +1, with one unpaired electron and 80% of the atoms' spin on two Ti, it has 8 O at 2.21 to 2.60 Å and 2 Ti at 2.49 to 2.63 Å.", "With self-interaction taken out, the study in r²SCAN traps an electron 0.70 eV from the conduction-band bottom, at a charge of +1. Methods can differ by half an eV or more on such a carrier, even on one structure."], "on_the_method": {"known_error": "This sort of defect wasn't checked systematically, but donors' levels deeper than 0.1 eV were 0.3 eV from measured ones on average, and anion vacancies' 0.5 eV."}}, "run_times": {"this_property": ["Our DFT code, r²SCAN single point (32 atoms, 24 k-points): 18 s on 4 vCPUs (AMD EPYC).", "Our DFT code, HSE06 single point with band energies (32 atoms, 16 k-points, bands at 4 k-points): 3.1 min on 16 vCPUs (AMD EPYC).", "Our DFT code, r²SCAN single point with band energies (32 atoms, 54 k-points, bands at 4 k-points): 24 s on 4 vCPUs (AMD EPYC).", "Our DFT code, r²SCAN DFPT Γ-point phonons, permittivity and Born charges with their ground state (32 atoms, 24 k-points, further k-points of its own for the field's response): 92 s on 16 vCPUs (AMD EPYC).", "pydefect, finite-size charge corrections, 15 runs: 2 to 5 s each on 4 vCPUs, summing to 41 s.", "Its runs, timed or not, include those on the perfect crystal, and the semilocal search for the defect's structures."]}}